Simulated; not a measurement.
{"formula": "BaYCo4O7", "space_group": "Cmc2_1", "property": "orbital make-up of the electronic states", "method": {"name": "r²SCAN+U (U = 2.3 eV on Co), with Löwdin's projections of the states", "program": "our DFT code", "known_error": "In our tests on eleven compounds of Cr to Ni, VASP's U, which acts on other orbitals than our DFT code's, gave the d states 1 to 9 points more of the valence edge, in one made the lowest empty state another band's, and moved the d states' centre up by up to 0.4 eV and the anion's p down by up to 0.6 in the five where those were compared, while another choice of orbitals often changes a share by 10 to 60% of itself."}, "notes": ["Our DFT code projects the states on free atoms' orbitals, made orthogonal by Löwdin's method, and our own script averages over energy, so counts and shares are approximate.", "A shell's centre is the mean energy of the middle 80% of its filled states, over all its element's atoms, and its marks are the means around their 10% and 90% points. Its count includes its share of the bonds, so a formally empty shell has one too.", "What a shell has below the lowest energy that is counted, as in the 2s bands of N, O and F, is left out, so its count can be short.", "Energies are from the valence-band top, and states are counted down to −12 eV, or −17 for Ba 5p. A shell may have gaps between its marks, so its centre is a mean and needn't be a level. Weight in a distant band can pull a mark far out, and the centre too.", "The U lowers the filled states of the shell that it acts on and raises the empty ones, so these figures depend on its size.", "The shares of the highest filled and the lowest empty state are means over any states that are degenerate with them. Those within 0.3 eV can differ, since a flatter band nearby can outweigh that state.", "The rest of the states lies in shells that aren't named, such as most elements' outer s, or in no orbital, as between the atoms. Most metals' empty p shells aren't projected on, so their neighbours' counts and shares take in part of that weight.", "The empty d shell of Ba is projected on for the shares, and not for the counts.", "The d shells of Ba and Y are wide enough to take in part of the neighbours' states, so their weight in the filled states can be too high.", "These states are calculated without spin–orbit coupling, which would split Ba 5p.", "The remaining notes are on the crystal's structure and ground state.", "In our tests on oxides, the gap in r²SCAN with a U missed measured ones by 0.5 eV on average, and was about as often too wide as too narrow.", "r²SCAN+U can choose the wrong magnetic order, or give one to a crystal that really has none.", "With a U, an order of the d orbitals can distort a crystal far more than it really does."], "caution": "The crystal's structure or ground state is in some doubt; see the notes after the results.", "structure": {"cell": {"a": 6.335, "b": 10.946, "c": 10.29}, "sites": [["Ba", "4a", 0, 0.1832, 0], ["Y", "4a", 0, 0.1534, 0.3687], ["Co", "4a", 0, 0.3411, 0.6764], ["Co", "4a", 0, 0.4985, 0.4387], ["Co", "8b", 0.2457, 0.098, 0.6917], ["O", "4a", 0, 0.0327, 0.7811], ["O", "4a", 0, 0.3354, 0.4851], ["O", "4a", 0, 0.4923, 0.2555], ["O", "8b", 0.2299, 0.4118, 0.0014], ["O", "8b", 0.2351, 0.2286, 0.2298]], "relaxed_in": "r²SCAN+U (U = 2.3 eV on Co)", "starting_structure": "a measured one from the Crystallography Open Database"}, "values": {"filled_shells": {"Ba 5p": {"electrons_per_atom": 5.9, "centre_eV": -12.19, "lower_mark_eV": -12.3, "upper_mark_eV": -12.0}, "Y 4d": {"electrons_per_atom": 1.2, "centre_eV": -3.52, "lower_mark_eV": -5.3, "upper_mark_eV": -1.1}, "Co 3d": {"electrons_per_atom": 7.1, "centre_eV": -3.16, "lower_mark_eV": -6.2, "upper_mark_eV": -0.4}, "O 2p": {"electrons_per_atom": 5.2, "centre_eV": -3.22, "lower_mark_eV": -5.4, "upper_mark_eV": -0.9}}, "shares_within_0.3_eV_of_the_valence_band_top_percent": {"Co 3d": 60, "O 2p": 37, "Y 4d": 1, "the rest": 2}, "shares_within_0.3_eV_of_the_conduction_band_bottom_percent": {"Co 3d": 77, "O 2p": 19, "Y 4d": 1, "the rest": 2}, "shares_of_the_highest_filled_state_percent": {"O 2p": 49, "Co 3d": 48, "the rest": 2}, "shares_of_the_lowest_empty_state_percent": {"Co 3d": 79, "O 2p": 17, "Y 4d": 1, "the rest": 3}}, "ground_state": {"method": "r²SCAN+U", "program": "our DFT code", "energy_above_hull_meV_per_atom": 7, "magnetic_order": "antiferromagnetic"}, "notes_on_the_results": {"notes": ["The highest energy at which Ba 5p holds most of the states is −11.99 eV, and the next band begins 4.85 eV above that.", "The remaining notes are on the crystal's structure and ground state.", "The crystal's relaxation began in space group P6_3mc with 26 atoms in the primitive cell, and didn't keep that symmetry.", "The electrons with a U may settle in several states, and this is the lowest that a search found in this cell."]}, "run_times": {"this_property": ["Our DFT code, r²SCAN+U single point with density of states, 2 runs (52 atoms, 36 k-points, 270-point k-mesh for the density of states, spin-polarised): 7.4 to 8.3 min each on 16 vCPUs (AMD EPYC).", "Of these, the runs added for the analysis of the shells (methods run: r²SCAN+U) used 2.0 vCPU-hours.", "Of these, the runs added for the analysis of the band edges (methods run: r²SCAN+U) used 2.2 vCPU-hours.", "A calculation may also rest on runs that weren't added for it."]}}